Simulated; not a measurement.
{"formula": "HgCrSbCl6", "space_group": "P312", "property": "electric field gradients and quadrupole couplings", "method": {"name": "r²SCAN+U+rVV10 (U = 1 eV on Cr)", "program": "dft", "known_error": "These runs use the DFT code's usual PAW data, as the ground state did."}, "notes": ["The gradients are for atoms at rest. Vzz is the tensor's principal value of largest size. A coupling is the size of eQVzz/h, for the isotope's tabulated quadrupole moment Q (Stone, IAEA, INDC(NDS)-0833, 2021).", "Spin–orbit coupling is left out, which can move the gradients at and beside Hg and Sb. In our tests it moved some heavy elements' by next to nothing, and Bi's in Bi₂Se₃ by over half.", "We haven't compared a gradient at Hg with measurement, so the known error doesn't cover it.", "The gradients are those of the magnetic state, whose order, uneven filling of the orbitals or slight distortion can give a site a gradient or an asymmetry that the structure's symmetry forbids. Where it makes a site's atoms differ, the largest is given. An NQR line leaves out the hyperfine field of that order, which would split it.", "The remaining notes are on the crystal's structure and ground state.", "In our tests on five chlorides and bromides, the gap in r²SCAN with a U was up to 1.5 eV too narrow.", "r²SCAN+U+rVV10 can choose the wrong magnetic order, or give one to a crystal that really has none."], "caution": "Some of these results are doubtful; see the notes after them.", "values": {"sites": {"Hg": {"Vzz_1e21_V_per_m2": -2.1, "asymmetry": 0.0, "Vzz_axis": "along c", "isotope": "201Hg", "quadrupole_coupling_size_MHz": 19.6, "highest_NQR_line_MHz": 9.82}, "Cr": {"Vzz_1e21_V_per_m2": 0.005, "asymmetry": 0.91, "isotope": "53Cr", "quadrupole_coupling_size_MHz": 0.019, "highest_NQR_line_MHz": 0.01}, "Sb": {"Vzz_1e21_V_per_m2": 2.48, "asymmetry": 0.05, "isotope": "121Sb", "quadrupole_coupling_size_MHz": 32.5, "highest_NQR_line_MHz": 9.75}, "Cl": {"Vzz_1e21_V_per_m2": -12.2, "asymmetry": 0.34, "isotope": "35Cl", "quadrupole_coupling_size_MHz": 24.1, "highest_NQR_line_MHz": 12.3}}}, "structure": {"cell": {"a": 6.434, "c": 8.247}, "sites": [["Hg", "1a", 0, 0, 0], ["Cr", "1d", "1/3", "2/3", 0.5], ["Sb", "1f", "2/3", "1/3", 0.5], ["Cl", "6l", 0.0354, 0.3715, 0.6698]], "relaxed_in": "r²SCAN+U+rVV10 (U = 1 eV on Cr)", "starting_structure": "a calculated one from the Alexandria database"}, "ground_state": {"method": "r²SCAN+U+rVV10", "program": "dft", "energy_above_hull_meV_per_atom": 133, "magnetic_order": "antiferromagnetic"}, "notes_on_the_results": {"notes": ["Where the asymmetry is near 1, Vzz's sign and axis say little.", "The remaining notes are on the crystal's structure and ground state.", "The crystal's strongest bonds, judged by their lengths, formed layers before its relaxation, and now form a three-dimensional network."]}, "run_times": {"this_property": ["r²SCAN+U+rVV10 single point with electric field gradients (18 atoms, 96 k-points, spin-polarised): 38 s on 16 vCPUs (Intel Xeon)."]}}